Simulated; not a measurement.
{"material": "amorphous Hf₅₆Al₂₄Y₂₀ oxynitride with 17% N", "family": "amorphous high-κ oxides", "design": {"base": "Hf", "second": "Al", "second_percent": 24, "third": "Y", "third_percent": 20, "fourth": null, "fourth_percent": 0, "nitrogen": 17}, "nominal_atomic_percent": {"Al": 9.09, "Hf": 21.21, "N": 10.56, "O": 51.57, "Y": 7.57}, "method": "One cell of this glass, which learned potentials quenched from the melt and DFT then relaxed. One cell's values scatter about the glass's. Springs kept the hot anions from pairing. So fast a quench leaves more disorder than a real glass has, and the composition may really crystallise or unmix. VASP then calculated the cells in r²SCAN+rVV10 at one k-point, without spin. A learned potential proposes how the ions follow a strain or a field, and directions in which it slides are pinned. That can leave one cell's modulus a fifth too high. The moduli are Voigt's averages, an upper bound. Neighbours are counted within 1.32 times the cation's usual distance to its three nearest anions, and their means are over the cations. The mean bond length averages each kind of bond's median. The formation energy is from the elements' crystals and molecules, with no correction. The electrons' responses are plain r²SCAN's. The spectrum is of independent electrons on a finer mesh, with the empty bands raised by HSE06's shift. Tauc's line is fitted where α is 30,000 to 200,000 per cm, and no gap is given where it ends well below the cells' lowest transitions. The index is at 633 nm, from ε∞ in a finite field, with that spectrum's dispersion.", "check_against_measurements": {"summary": "Against measurements on dense films and bulk glasses of oxides and oxynitrides, this method's mean error, and its root-mean-square error in a change, were: density 1% low and 5% (45 cases); Young's modulus 18% low and 21% (29 cases); index 1% high and 3% (34 cases); dielectric constant κ 3% low and 37% (76 cases); Tauc gap 13% low and 23% (31 cases, and 1 with no value). Over amorphous materials of all sorts, they were 1% high and 2% for 50 bond lengths, and 1% high and 13% for 53 coordination numbers. No formation energy or thermal conductivity was compared.", "properties": {"density": {"bar": "met", "least_change_taken_as_resolved": "12%"}, "Young's modulus": {"bar": "missed, with an error in a change of 21% (23% among films), against a bar of 11% and 64% for predicting no change", "least_change_taken_as_resolved": "26%"}, "refractive index": {"bar": "missed, with an error in a change of 4.1% among films, against a bar of 3.5% and 19% for predicting no change", "least_change_taken_as_resolved": "7%"}, "dielectric constant κ": {"bar": "missed, with an error in a change of 37% (45% among films), against a bar of 15% and 90% for predicting no change", "least_change_taken_as_resolved": "57%"}, "Tauc gap": {"bar": "missed, with an error in a change of 23%, against a bar of 9% and 39% for predicting no change", "least_change_taken_as_resolved": "26%"}, "mean bond length": {"bar": "missed, with an error in a change of 2.7% among films, against a bar of 2% and 22% for predicting no change", "least_change_taken_as_resolved": "4%"}, "mean coordination number": {"bar": "missed, with an error in a change of 13% (15% among films), against a bar of 10% and 69% for predicting no change", "least_change_taken_as_resolved": "17%"}}}, "atoms_in_the_cell": {"Al": 9, "Hf": 22, "N": 11, "O": 53, "Y": 8}, "density_g_per_cm3": 7.349, "youngs_modulus_gpa": 120.086, "mean_coordination": 5.667, "mean_bond_length_angstrom": 2.107, "formation_energy_ev_per_atom": -3.24, "static_dielectric_constant": 16.826, "refractive_index": 2.08, "tauc_gap_ev": 4.182, "bulk_modulus_gpa": 109.617, "shear_modulus_gpa": 45.576, "electronic_dielectric_constant": 4.171, "hse06_gap_between_levels_at_gamma_ev": 4.333, "failures": [], "structure_from_the_learned_potential": {"cubic_cell_side_angstrom": 11.02, "positions_angstrom": {"Al": [[2.846, 6.737, 9.408], [8.219, 2.62, 7.417], [4.615, 2.139, 3.883], [10.711, 6.912, 0.517], [1.405, 4.026, 8.149], [10.115, 0.255, 6.794], [3.609, 1.595, 0.884], [2.794, 8.597, 7.741], [1.542, 10.409, 6.14]], "Hf": [[5.289, 10.381, 1.635], [0.264, 0.497, 1.239], [8.448, 0.741, 9.717], [8.435, 8.088, 9.986], [8.193, 5.827, 2.266], [2.878, 2.036, 6.182], [10.424, 6.398, 8.39], [1.375, 1.026, 8.74], [1.333, 3.076, 2.852], [9.114, 2.18, 4.112], [5.219, 10.957, 6.654], [2.71, 4.583, 0.262], [7.377, 4.952, 8.764], [1.073, 6.192, 3.055], [4.566, 9.771, 9.749], [10.939, 9.009, 4.23], [4.448, 5.682, 3.38], [8.87, 9.054, 1.749], [5.175, 1.999, 9.465], [5.874, 6.667, 0.184], [3.029, 8.092, 0.963], [0.45, 9.255, 9.436]], "N": [[9.845, 5.911, 10.232], [5.085, 1.855, 5.659], [5.212, 8.72, 0.298], [10.312, 8.667, 0.09], [4.111, 3.12, 10.985], [7.823, 7.448, 0.913], [8.506, 3.307, 5.767], [4.462, 0.408, 10.841], [0.928, 1.206, 6.682], [2.724, 8.616, 9.91], [3.859, 6.262, 10.926]], "O": [[6.578, 4.772, 10.55], [2.814, 2.4, 4.143], [2.003, 1.528, 1.572], [5.802, 0.249, 8.548], [1.439, 8.165, 2.985], [4.094, 7.468, 2.593], [0.175, 4.386, 3.893], [7.971, 5.576, 4.168], [1.41, 6.621, 0.905], [6.096, 5.357, 7.35], [6.497, 9.574, 6.039], [5.247, 6.207, 5.085], [1.181, 10.945, 10.532], [4.49, 9.226, 7.726], [8.513, 4.002, 1.559], [1.191, 7.48, 8.303], [7.356, 10.284, 1.931], [4.813, 1.475, 2.229], [8.574, 0.94, 7.65], [3.318, 10.918, 5.918], [9.235, 0.524, 5.135], [7.466, 1.72, 3.288], [5.302, 3.745, 3.558], [0.105, 6.962, 4.855], [6.537, 3.002, 8.038], [1.946, 5.169, 9.394], [5.258, 10.185, 3.657], [2.393, 8.464, 5.994], [7.903, 9.967, 10.168], [1.383, 10.392, 4.335], [8.879, 3.411, 8.891], [3.347, 1.614, 8.271], [3.263, 9.911, 1.841], [0.287, 5.013, 7.164], [2.765, 4.648, 2.331], [10.486, 10.954, 8.677], [6.09, 5.567, 1.951], [10.709, 1.89, 2.768], [9.802, 1.314, 0.096], [6.961, 1.841, 10.588], [2.603, 3.926, 6.859], [2.637, 5.965, 4.329], [1.833, 10.092, 7.965], [10.53, 10.135, 2.404], [8.745, 5.961, 7.42], [8.874, 8.767, 3.746], [10.807, 9.719, 6.167], [0.716, 2.843, 9.238], [6.784, 7.104, 9.251], [3.613, 6.877, 7.799], [10.141, 6.567, 2.186], [0.81, 3.888, 0.986], [9.773, 8.309, 8.489]], "Y": [[9.662, 5.28, 5.453], [7.407, 10.444, 4.216], [3.241, 9.277, 3.991], [5.692, 7.4, 6.907], [6.268, 4.028, 5.628], [6.407, 3.198, 1.395], [10.004, 3.639, 10.839], [2.034, 6.233, 6.266]]}}, "structure_relaxed_by_dft": {"cubic_cell_side_angstrom": 10.995, "positions_angstrom": {"Al": [[2.846, 6.717, 9.391], [8.211, 2.598, 7.391], [4.618, 2.114, 3.875], [10.675, 6.883, 0.524], [1.393, 4.007, 8.126], [10.109, 0.27, 6.766], [3.605, 1.596, 0.873], [2.783, 8.578, 7.739], [1.543, 10.379, 6.12]], "Hf": [[5.269, 10.366, 1.635], [0.277, 0.495, 1.237], [8.438, 0.734, 9.68], [8.413, 8.04, 9.969], [8.151, 5.822, 2.29], [2.886, 2.026, 6.165], [10.416, 6.378, 8.378], [1.396, 1.021, 8.741], [1.337, 3.065, 2.851], [9.114, 2.215, 4.081], [5.21, 10.93, 6.648], [2.667, 4.568, 0.248], [7.368, 4.933, 8.745], [1.047, 6.163, 3.041], [4.565, 9.748, 9.719], [10.914, 8.992, 4.205], [4.421, 5.655, 3.362], [8.831, 9.057, 1.73], [5.181, 2.004, 9.437], [5.838, 6.648, 0.194], [2.983, 8.085, 0.97], [0.429, 9.236, 9.404]], "N": [[9.772, 5.912, 10.211], [5.095, 1.839, 5.647], [5.199, 8.709, 0.302], [10.302, 8.638, 0.091], [4.09, 3.118, 10.944], [7.793, 7.434, 0.928], [8.505, 3.302, 5.753], [4.459, 0.408, 10.812], [0.928, 1.213, 6.667], [2.724, 8.592, 9.877], [3.834, 6.237, 10.905]], "O": [[6.562, 4.741, 10.532], [2.821, 2.404, 4.134], [2.003, 1.547, 1.56], [5.825, 0.245, 8.543], [1.447, 8.135, 2.944], [4.094, 7.442, 2.558], [0.147, 4.348, 3.9], [7.908, 5.571, 4.199], [1.395, 6.579, 0.895], [6.087, 5.347, 7.325], [6.496, 9.556, 6.029], [5.194, 6.223, 5.072], [1.194, 10.918, 10.507], [4.477, 9.21, 7.69], [8.497, 3.99, 1.599], [1.185, 7.475, 8.271], [7.325, 10.299, 1.945], [4.805, 1.477, 2.217], [8.548, 0.913, 7.6], [3.307, 10.902, 5.903], [9.254, 0.546, 5.089], [7.441, 1.749, 3.298], [5.27, 3.736, 3.553], [0.111, 6.948, 4.83], [6.535, 2.993, 8.015], [1.896, 5.18, 9.362], [5.241, 10.179, 3.665], [2.387, 8.451, 5.984], [7.928, 9.939, 10.195], [1.39, 10.366, 4.314], [8.866, 3.377, 8.872], [3.363, 1.589, 8.246], [3.239, 9.898, 1.846], [0.285, 4.994, 7.133], [2.751, 4.62, 2.32], [10.463, 10.945, 8.657], [6.074, 5.551, 1.952], [10.692, 1.872, 2.743], [9.785, 1.295, 0.094], [6.959, 1.84, 10.572], [2.612, 3.912, 6.859], [2.619, 5.944, 4.307], [1.83, 10.075, 7.945], [10.522, 10.096, 2.389], [8.729, 5.953, 7.409], [8.843, 8.757, 3.723], [10.78, 9.697, 6.145], [0.738, 2.837, 9.247], [6.758, 7.072, 9.246], [3.614, 6.86, 7.787], [10.106, 6.531, 2.188], [0.77, 3.904, 1.005], [9.745, 8.288, 8.466]], "Y": [[9.641, 5.282, 5.452], [7.398, 10.454, 4.215], [3.251, 9.239, 3.989], [5.69, 7.392, 6.875], [6.275, 4.034, 5.595], [6.39, 3.189, 1.39], [9.946, 3.619, 10.846], [2.054, 6.216, 6.253]]}}, "run_times": ["melt and quench on the learned potential PET-MAD-S 1.6 (with VASP's single points, to correct its pressure), 6 runs (98 to 103 atoms): 7,639 to 8,780 s each on 4 vCPUs (AMD EPYC).", "r²SCAN+rVV10 relaxation in VASP, 6 runs (98 to 103 atoms): 434 to 631 s each on 16 vCPUs (AMD EPYC).", "r²SCAN response to a field in VASP, 4 runs (98 to 103 atoms): 1,036 to 1,885 s each on 16 vCPUs (AMD EPYC, Intel Xeon).", "r²SCAN+rVV10 force constants in VASP, 4 runs (98 to 103 atoms): 532 to 926 s each on 16 vCPUs (AMD EPYC, Intel Xeon).", "r²SCAN+rVV10 elastic constants in VASP, 5 runs (98 to 103 atoms): 861 to 1,906 s each on 16 vCPUs (AMD EPYC).", "HSE06 levels in VASP, 4 runs (98 to 103 atoms): 138 to 345 s each on 16 vCPUs (AMD EPYC).", "r²SCAN optical spectrum in VASP, 4 runs (98 to 103 atoms): 654 to 877 s each on 16 vCPUs (AMD EPYC).", "r²SCAN+rVV10 elastic constants in VASP, with no result: 1,307 s on 16 vCPUs (AMD EPYC)."]}